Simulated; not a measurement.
{"formula": "CoAl", "space_group": "Pm-3m", "property": "the thermal expansion, the Grüneisen parameter, and the volume and bulk modulus when warm", "method": {"name": "quasi-harmonic phonons, starting from the crystal as relaxed in r²SCAN", "program": "The DFT code; the learned potential PET-OMat", "settings": {"functional": "r2SCAN", "axes": false}, "run_in": "r²SCAN", "by_quantity": ["bulk modulus: r²SCAN, Reuss's bound at 300 K", "Grüneisen parameter, linear thermal expansion: r²SCAN, quasi-harmonic to first order, at 300 K", "heat capacity: r²SCAN, quasi-harmonic to first order, at constant pressure, with the electrons' part, if any, at 300 K", "mean linear thermal expansion: r²SCAN, quasi-harmonic to first order"], "in_general": "Phonons at a few wavevectors are calculated with the crystal pulled and pushed, after relaxing it in the chosen functional. Grüneisen's relation gives the expansion, at the volume of 0 K. Further anharmonicity and magnetic disorder are left out. For 50 simple crystals at 300 K, PBEsol and r²SCAN were typically 5–10% off measurement, and one time in ten a quarter off (Adachi, 2009; Corruccini and Gniewek, 1961; others). The DFT code gives the forces and stresses. Our own scripts take the compliance and the phonons by finite differences, and sum over the modes. Learned potentials, on structures that they relaxed, usually guide the choice of wavevectors and swelling.", "caveats": ["Learned potentials only chose its wavevectors and screened its stability.", "This first-order formula was chosen here over the full quasi-harmonic one because it matched measured expansions better, and this crystal may have been among those compared."]}, "notes": ["Thermal expansion, quasi-harmonic to first order, in the DFT code with r²SCAN. The phonons are frozen waves at 6 special wavevectors, in supercells of up to 12 atoms, with the crystal pulled and pushed by up to 0.8%. The wavevectors were chosen by the learned potential PET-OMat, which gives 10.5 × 10⁻⁶/K for the mean coefficient, on a structure that the potential relaxed and DFT didn't. In our tests such a set typically missed a denser one's mean coefficient by 1%, and one time in ten by 4%."], "values": {"mean_linear_thermal_expansion_at_300_K_by_r²SCAN_in_10⁻⁶/K": 9.6, "mean_linear_thermal_expansion_from_300_to_1000_K_by_r²SCAN_in_10⁻⁶/K": 10.8, "mean_Grüneisen_parameter_at_300_K_by_r²SCAN": 1.56, "thermal_pressure_coefficient_at_300_K_by_r²SCAN_in_MPa/K": 4.86, "Reuss_bulk_modulus_at_300_K_by_r²SCAN_in_GPa": "164.7 (and 173.4 at 0 K without vibrations)", "heat_capacity_at_constant_pressure_at_300_K_by_r²SCAN_in_J/(K·mol_of_atoms)": 21.8, "volume_at_300_K_with_vibrations_by_r²SCAN_in_Å³_per_atom": "11.51 (and 11.38 without them)", "mean_linear_thermal_expansion_at_300_K_in_the_full_quasi-harmonic_approximation_by_r²SCAN_in_10⁻⁶/K": 10.1, "share_of_the_positive_part_of_the_expansion_at_300_K_that_modes_with_a_negative_Grüneisen_parameter_cancel_by_r²SCAN_in_%": 0}, "structure": {"cell": {"a": 2.834}, "sites": [["Co", "1a", 0, 0, 0], ["Al", "1b", 0.5, 0.5, 0.5]], "relaxed_in": "r²SCAN", "starting_structure": "a calculated one from the Open Quantum Materials Database"}, "notes_on_the_results": {"notes": ["At 300 K the mean linear coefficient is 9.6 × 10⁻⁶/K. The mean coefficient is 3.7 at 100 K, 8.0 at 200 K, 10.3 at 400 K, 10.7 at 500 K, 11.0 at 700 K, 11.1 at 1000 K and 11.2 at 1300 K, and averages 10.8 from 300 to 1000 K. The modes and the stiffness are kept as at 0 K, so a real crystal's coefficient usually rises further when hot.", "At 300 K the coefficient is the mean Grüneisen parameter, 1.56, times the heat capacity, 3.11 J/(K cm³), over three times the bulk modulus, 168.3 GPa by Reuss's bound, all at the volume that zero-point motion gives at 0 K. The first two multiply to the thermal pressure coefficient, by which the pressure rises at fixed volume: 4.86 MPa/K. The full quasi-harmonic approximation, which lets the crystal soften as it swells and here, as a simplification, takes each frequency as a straight line in the strain, gives 10.1 × 10⁻⁶/K, which is no surer.", "The lower half of the modes, at 207 cm⁻¹ on average and with 87% of their kinetic energy on Co, have a Grüneisen parameter of 1.53, and add 5.0 × 10⁻⁶/K to the mean coefficient. For the upper half (353 cm⁻¹, 87% on Al) those are 1.62 and 4.6. In our test, a finer set of wavevectors typically moved such a parameter by under 0.1, but by up to 0.4, and a frequency by up to 6%. No mode at these wavevectors has a negative Grüneisen parameter.", "Zero-point motion changes the static crystal's volume by +0.69%, and warming to 300 K by a further +0.49%, which makes 11.51 Å³ per atom. That takes the bulk modulus from the static crystal's 173.4 GPa to 164.7. The heat capacity at 300 K is 21.5 J/(K·mol of atoms) at constant volume, and 21.8 at constant pressure. Of each, 0.1 is the electrons'.", "The calculated modes' frequencies follow, in cm⁻¹ at the volume of 0 K, with each one's Grüneisen parameter under an even pressure in brackets. At q = (1/6, 1/6, 0), which stands for 14.8% of the zone: 114 (1.12), 131 (1.33), 191 (1.66), 329 (1.62), 353 (1.67), 361 (1.55). At q = (1/3, 1/6, 1/6), which stands for 29.6% of the zone: 172 (1.53), 191 (1.65), 244 (1.54), 332 (1.51), 336 (1.65), 372 (1.92). At q = (1/2, 1/6, 0), which stands for 14.8% of the zone: 223 (1.56), 224 (1.44), 235 (1.40), 299 (1.41), 335 (1.62), 412 (1.58). At q = (1/2, 1/3, 1/6), which stands for 29.6% of the zone: 206 (1.66), 217 (1.55), 239 (1.51), 318 (1.43), 367 (1.82), 395 (1.63). At M, which stands for 3.7% of the zone: 2 × 213 (1.11), 251 (1.39), 292 (1.43), 2 × 397 (1.72). At q = (1/2, 1/2, 1/3), which stands for 7.4% of the zone: 240 (1.97), 2 × 246 (1.68), 341 (1.72), 2 × 385 (1.49). Here q is in the reciprocal axes of the conventional cell.", "In DFT the crystal is stable at the wavevectors that were calculated, near the volume that zero-point motion gives it, and hasn't been tested elsewhere. The electrons are smeared by 0.25 eV, which can hide an instability that comes from states near the Fermi level. The crystal is stable throughout the zone in the learned potential PET-OMat, on a structure that the potential relaxed and DFT didn't. Left out are defects, melting and other changes of phase, and any anharmonicity beyond the modes' shift with strain. The spins keep their order at 0 K, so what its loss does to the volume, which makes Invar and other magnets shrink, is left out too."], "on_the_method": {"caveats": ["The wavevectors were chosen by the learned potential PET-OMat, which gives 10.5 × 10⁻⁶/K for the mean coefficient, on a structure that the potential relaxed and DFT didn't. In our tests such a set typically missed a denser one's mean coefficient by 1%, and one time in ten by 4%.", "For the upper half (353 cm⁻¹, 87% on Al) those are 1.62 and 4.6. In our test, a finer set of wavevectors typically moved such a parameter by under 0.1, but by up to 0.4, and a frequency by up to 6%."]}}, "run_times": {"this_calculation": ["The learned potential PET-OMat, relaxation, and quasi-harmonic phonons in supercells (2-atom unit cell): 20 s on 4 vCPUs (AMD EPYC).", "r²SCAN single point, 10 runs (4 atoms, spin-polarised): from 11 s (4,608 k-points) to 19 s (576 k-points) on 4 vCPUs (AMD EPYC), summing to 2.6 min.", "r²SCAN single point, 14 runs (12 atoms, spin-polarised): from 19 s (210 k-points) to 52 s (192 k-points) on 16 vCPUs, summing to 6.1 min.", "Together these used 1.8 vCPU-hours."]}}